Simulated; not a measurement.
{"formula": "CaMg2Rh", "space_group": "Pnma", "property": "phonon spectrum", "method": {"name": "harmonic phonons by finite displacements in r²SCAN", "program": "The DFT code for the forces and phonopy 4.13 for the interpolation, with our own scripts for the force constants and sums", "known_error": "In our tests on crystals that r²SCAN makes metals without moments, the entropy at 298 K was typically 2% from the measured one and at worst 13% too low (13 crystals), the highest optical frequency at Γ, without any longitudinal shift, typically 4% and at worst 14% (14), and the zone's boundary wasn't tested."}, "notes": ["The force constants are from frozen waves at 8 distinct wavevectors, on a superlattice that is at least 11 Å across.", "The electrons are smeared by 0.15 eV, which weakens any anomaly that comes from the Fermi surface.", "The sums over the modes are given whether or not the crystal survives to each temperature, and leave out anharmonicity, thermal expansion and the electrons' part.", "The k-points can move a metal's low modes far: in our tests a denser mesh raised one by half in one metal, and made a large imaginary one real in another.", "An instability that the Fermi surface causes between the calculated wavevectors could be missed, as could a weak one to a uniform strain.", "The Debye temperature is that of a Debye spectrum with the same mean frequency, and can lie far from the usual one, which rests on the sound waves.", "The dispersion's lines are in the reciprocal axes of the conventional cell, and run from Γ up to the wave that doubles the primitive cell. A point with * is interpolated, which is least sure for the lowest branches, and can make a real mode imaginary.", "Wavevectors q are in the reciprocal axes of the conventional cell."], "values": {"has_imaginary_modes": false, "highest_frequency_cm-1": 300, "optical_frequencies_at_gamma_cm-1": [79, 79, 92, 97, 98, 101, 109, 110, 110, 110, 120, 120, 127, 129, 133, 143, 147, 156, 162, 163, 172, 172, 186, 188, 193, 195, 200, 214, 216, 218, 220, 223, 223, 229, 230, 234, 246, 246, 251, 260, 266, 272, 280, 284, 300], "frequencies_at_zone_boundary_cm-1": {"q = (1/2, 0, 0)": [49, 49, 62, 62, 87, 87, 90, 90, 93, 93, 105, 105, 114, 114, 129, 129, 133, 133, 138, 138, 156, 156, 168, 168, 177, 177, 201, 201, 202, 202, 212, 212, 214, 214, 219, 219, 231, 231, 241, 241, 248, 248, 261, 261, 274, 274, 296, 296], "q = (0, 1/2, 0)": [59, 59, 63, 63, 80, 80, 90, 90, 93, 93, 104, 104, 120, 120, 123, 123, 141, 141, 147, 147, 147, 147, 157, 157, 178, 178, 195, 195, 205, 205, 212, 212, 218, 218, 225, 225, 233, 233, 241, 241, 255, 255, 258, 258, 282, 282, 283, 283], "q = (1/2, 1/2, 0)": [61, 61, 61, 61, 78, 78, 78, 78, 109, 109, 109, 109, 119, 119, 119, 119, 144, 144, 144, 144, 156, 156, 156, 156, 189, 189, 189, 189, 203, 203, 203, 203, 220, 220, 220, 220, 234, 234, 234, 234, 258, 258, 258, 258, 283, 283, 283, 283], "q = (0, 1/2, 1/2)": [66, 66, 75, 75, 92, 92, 95, 95, 100, 100, 109, 109, 114, 114, 127, 127, 138, 138, 139, 139, 154, 154, 164, 164, 184, 184, 200, 200, 201, 201, 206, 206, 214, 214, 221, 221, 226, 226, 240, 240, 252, 252, 265, 265, 282, 282, 288, 288], "q = (0, 0, 1/2)": [68, 68, 72, 72, 90, 90, 90, 90, 92, 92, 106, 106, 113, 113, 137, 137, 140, 140, 142, 142, 159, 159, 164, 164, 180, 180, 194, 194, 204, 204, 205, 205, 212, 212, 222, 222, 234, 234, 236, 236, 247, 247, 265, 265, 282, 282, 293, 293], "q = (1/2, 0, 1/2)": [73, 73, 73, 73, 86, 86, 96, 96, 102, 102, 109, 109, 111, 111, 128, 128, 132, 132, 144, 144, 166, 166, 170, 170, 186, 186, 187, 187, 205, 205, 212, 212, 214, 214, 214, 214, 222, 222, 233, 233, 255, 255, 264, 264, 287, 287, 288, 288], "q = (1/2, 1/2, 1/2)": [75, 75, 75, 75, 90, 90, 90, 90, 108, 108, 108, 108, 118, 118, 118, 118, 143, 143, 143, 143, 155, 155, 155, 155, 195, 195, 195, 195, 202, 202, 202, 202, 215, 215, 215, 215, 232, 232, 232, 232, 262, 262, 262, 262, 283, 283, 283, 283]}, "dispersion_cm-1": {"(ζ, 0, 0)": {"ζ = 0": [0, 0, 0, 79, 79, 92, 97, 98, 101, 109, 109, 110, 110, 120, 120, 127, 129, 133, 143, 147, 156, 162, 163, 172, 172, 186, 188, 193, 195, 200, 214, 216, 218, 220, 223, 223, 229, 230, 234, 245, 246, 251, 260, 266, 272, 280, 284, 300], "ζ = 1/4*": [26, 33, 51, 71, 77, 88, 92, 94, 102, 103, 103, 108, 111, 121, 125, 128, 130, 135, 140, 144, 154, 161, 164, 171, 173, 181, 195, 197, 200, 203, 205, 213, 218, 221, 221, 222, 230, 232, 233, 244, 248, 250, 260, 264, 272, 278, 288, 300], "ζ = 1/2": [49, 49, 62, 62, 87, 87, 90, 90, 93, 93, 105, 105, 114, 114, 129, 129, 133, 133, 138, 138, 156, 156, 168, 168, 177, 177, 201, 201, 202, 202, 212, 212, 214, 214, 219, 219, 231, 231, 241, 241, 248, 248, 261, 261, 274, 274, 296, 296]}, "(0, ζ, 0)": {"ζ = 0": [0, 0, 0, 79, 79, 92, 97, 98, 101, 109, 109, 110, 110, 120, 120, 127, 129, 133, 143, 147, 156, 162, 163, 172, 172, 186, 188, 193, 195, 200, 214, 216, 218, 220, 223, 223, 229, 230, 234, 245, 246, 251, 260, 266, 272, 280, 284, 300], "ζ = 1/4*": [30, 32, 47, 81, 83, 86, 90, 93, 93, 101, 107, 110, 116, 118, 122, 125, 133, 140, 143, 147, 153, 154, 156, 163, 181, 186, 188, 193, 197, 200, 216, 218, 218, 222, 223, 225, 226, 231, 234, 246, 251, 251, 262, 264, 271, 281, 284, 295], "ζ = 1/2": [59, 59, 63, 63, 80, 80, 90, 90, 93, 93, 104, 104, 120, 120, 123, 123, 141, 141, 147, 147, 147, 147, 157, 157, 178, 178, 195, 195, 205, 205, 212, 212, 218, 218, 225, 225, 233, 233, 241, 241, 255, 255, 258, 258, 282, 282, 283, 283]}, "(0, 0, ζ)": {"ζ = 0": [0, 0, 0, 79, 79, 92, 97, 98, 101, 109, 109, 110, 110, 120, 120, 127, 129, 133, 143, 147, 156, 162, 163, 172, 172, 186, 188, 193, 195, 200, 214, 216, 218, 220, 223, 223, 229, 230, 234, 245, 246, 251, 260, 266, 272, 280, 284, 300], "ζ = 1/4*": [36, 41, 61, 83, 84, 91, 92, 95, 97, 99, 101, 111, 112, 125, 126, 129, 132, 140, 141, 147, 151, 165, 166, 173, 174, 185, 186, 189, 199, 203, 207, 209, 219, 220, 223, 225, 226, 227, 240, 241, 248, 249, 262, 266, 274, 284, 289, 295], "ζ = 1/2": [68, 68, 72, 72, 90, 90, 90, 90, 92, 92, 106, 106, 113, 113, 137, 137, 140, 140, 142, 142, 159, 159, 164, 164, 180, 180, 194, 194, 204, 204, 205, 205, 212, 212, 222, 222, 234, 234, 236, 236, 247, 247, 265, 265, 282, 282, 293, 293]}}, "density_of_states": {"bin_width_cm-1": 20, "percent_of_modes": [0, 1, 2, 6, 10, 11, 8, 9, 4, 9, 12, 11, 5, 6, 7]}, "mean_frequency_cm-1": 172, "mean_frequency_by_element_cm-1": {"Ca": 155, "Mg": 215, "Rh": 102}, "debye_temperature_of_the_mean_frequency_K": 330, "widest_gap_cm-1": 0, "zero_point_energy_meV_per_atom": 32.0, "vibrational_free_energy_meV_per_atom": {"50 K": 32, "100 K": 28, "200 K": 10, "298 K": -19, "600 K": -151, "1000 K": -385}, "vibrational_entropy_J_per_K_mol_atoms": {"50 K": 3.0, "100 K": 10.6, "200 K": 23.7, "298 K": 32.8, "600 K": 49.6, "1000 K": 62.2}, "isochoric_heat_capacity_J_per_K_mol_atoms": {"50 K": 6.6, "100 K": 15.4, "200 K": 21.7, "298 K": 23.4, "600 K": 24.5, "1000 K": 24.8}, "isochoric_specific_heat_at_298_K_J_per_g_K": 0.488, "mean_on_site_force_constant_N_per_m": {"Ca": 63, "Mg": 70, "Rh": 73}, "rms_displacement_along_one_axis_at_298_K_Å": {"Ca": 0.109, "Mg": 0.106, "Rh": 0.102}, "rms_displacement_along_one_axis_at_0_K_Å": {"Ca": 0.055, "Mg": 0.06, "Rh": 0.043}, "rms_displacement_by_axis_at_298_K_Å": {"Ca": {"a": 0.103, "b": 0.12, "c": 0.104}, "Mg": {"a": 0.107, "b": 0.1, "c": 0.111}, "Rh": {"a": 0.095, "b": 0.102, "c": 0.108}}}, "structure": {"cell": {"a": 7.838, "b": 7.835, "c": 5.68}, "sites": [["Ca", "4c", 0.0343, 0.25, 0.0973], ["Mg", "8d", 0.1652, 0.0578, 0.6043], ["Rh", "4c", 0.3728, 0.25, 0.8809]], "relaxed_in": "r²SCAN", "starting_structure": "a calculated one from the Materials Cloud three-dimensional crystals database, as copied in the data set Massive Atomic Diversity"}, "ground_state": {"method": "r²SCAN", "program": "dft", "energy_above_hull_meV_per_atom": 0, "magnetic_order": "none"}, "notes_on_the_results": {"notes": ["The zone's boundary is listed only where a wave doubles the cell. The softest mode there has 66% of its kinetic energy on Rh, 18% on Mg and 16% on Ca, and moves the atoms mostly along c. Rh moves furthest.", "The spectrum has no gap wider than 6 cm⁻¹."]}, "run_times": {"this_property": ["r²SCAN single point, 60 runs: from 15 s (16 atoms, 384 k-points) to 7.8 min (32 atoms, 192 k-points) on 16 vCPUs, summing to 2.8 h.", "phonopy, phonon spectrum and thermal properties from given force constants (16 atoms): 1 s on 4 vCPUs (AMD EPYC).", "phonopy, phonon density of states from given force constants (16 atoms): 1 s on 4 vCPUs (AMD EPYC).", "phonopy, phonon dispersion from given force constants (16 atoms): 1 s on 4 vCPUs (AMD EPYC).", "Together these used 44 vCPU-hours."]}}